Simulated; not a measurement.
{"formula": "Eu2W3O12", "space_group": "C2/c", "property": "the electronic and static permittivities, Born charges and optical vibrations at Γ", "method": {"name": "the dielectric response, starting from the crystal as relaxed in HSE06+D3", "program": "our DFT code", "run_in": "HSE06+D3", "as_run": ["Our DFT code calculated the response to a field and the vibrations at Γ by perturbation theory in HSE06+D3, for the relaxed crystal, in its magnetic order. The force constants come from a coarser k-mesh than usual, on which soft polar vibrations come out too soft."], "by_quantity": ["birefringence: HSE06+D3, of the electrons alone, at long wavelengths; in size", "refractive index: HSE06+D3, of the electrons alone, at long wavelengths"], "in_general": "Perturbation theory gives the electronic permittivity and, except in most magnets, the Born charges. Where it can't take the ground state's functional, another stands in. Harmonic vibrations give the ions' part. Against measurements, r²SCAN's electronic permittivity was typically 5% off (HSE06's 2%), at worst 31% high or 66% low, and the top frequency 3%. Across 120 crystals, r²SCAN's static permittivity was typically 4% off below 20, and 21% above. Our DFT code gives the electrons' response and force constants. A repeat uses VASP. Our own scripts take slopes where runs give only forces or Berry phases, impose symmetry and sum rules, find the modes, and apply Gonze and Lee's formulas.", "caveats": ["In our test on EuS, HSE06's electronic permittivity was about two fifths above the measured one."]}, "notes": ["Our DFT code calculated the response to a field and the vibrations at Γ by perturbation theory in HSE06+D3, for the relaxed crystal, in its magnetic order. The force constants come from a coarser k-mesh than usual, on which soft polar vibrations come out too soft.", "In our test on EuS, HSE06's electronic permittivity was about two fifths above the measured one."], "caution": "Some of these results are doubtful; see the notes after them.", "structure": {"cell": {"a": 7.63, "b": 11.338, "c": 11.352, "beta": 109.48}, "sites": [["Eu", "8f", 0.1653, 0.1234, 0.0942], ["W", "4e", 0, 0.8682, 0.25], ["W", "8f", 0.1455, 0.3928, 0.5517], ["O", "8f", 0.0539, 0.2842, 0.4402], ["O", "8f", 0.0582, 0.4638, 0.9212], ["O", "8f", 0.1254, 0.2103, 0.8907], ["O", "8f", 0.1362, 0.0467, 0.457], ["O", "8f", 0.169, 0.0424, 0.7222], ["O", "8f", 0.2243, 0.3178, 0.6973]], "relaxed_in": "HSE06+D3", "starting_structure": "a measured one from the Crystallography Open Database"}, "values": {"electronic_permittivity": 3.79, "static_permittivity": 10.9, "refractive_index": 1.947, "birefringence": 0.043, "lowest_optical_vibration_at_Γ_in_cm⁻¹": 38, "highest_vibration_at_Γ_without_the_longitudinal_shift_in_cm⁻¹": 985, "highest_vibration_at_Γ_with_the_longitudinal_shift_in_cm⁻¹": 1003}, "notes_on_the_results": {"notes": ["Electronic permittivity ε∞, with the ions held: 3.79 along b, and from 3.71 to 3.87 in the plane of a and c, with a mean of 3.79. Well below the gap and above the vibrations, the mean gives a refractive index of 1.947, and the birefringence is 0.043.", "Born charges in e, as means over directions, with their range over an element's sites: Eu +4.58, W +4.93 to +5.30, O −2.34 to −1.76.", "Static permittivity, with the ions free and the cell held: 9.88 along b, and from 10.8 to 12.1 in the plane of a and c, with a mean of 10.9. Of the 7.13 that the ions add to the mean, 1.31 comes from the vibration at 161 cm⁻¹ (kinetic energy 46% Eu, 33% O and 21% W), 1.24 from that at 155 cm⁻¹ (60% Eu, 20% O and 19% W) and 0.57 from that at 663 cm⁻¹ (86% O and 13% W). The lowest vibration that adds 0.1 or more is at 100 cm⁻¹ (66% W and 27% O), and adds 0.13. The polar vibrations' mean frequency, weighted by what each adds and taken over inverse squares, is 189 cm⁻¹. That leaves out those under 84 cm⁻¹, which together add only 0.04.", "Optical vibrations at Γ, without the longitudinal shift, run from 38 to 985 cm⁻¹, and number 99. The lowest one's kinetic energy is 52% W, 31% Eu and 18% O, and the highest one's 99% O. With the field that a long polar wave brings, the highest frequency in any direction is 1003 cm⁻¹."], "on_the_method": {"caveats": ["D3's coefficients change steeply with this crystal's size, which may have given it a false cell, energy, modulus or magnetic order."]}}, "run_times": {"this_calculation": ["Our DFT code, HSE06+D3 DFPT Γ-point phonons with their ground state (34 atoms, 12 k-points, spin-polarised): 5.2 h on 32 vCPUs (AMD EPYC).", "Our DFT code, HSE06 single point (34 atoms, 18 k-points, spin-polarised): 15 min on 16 vCPUs (AMD EPYC).", "Our DFT code, HSE06 DFPT permittivity and Born charges with their ground state (34 atoms, 18 k-points, spin-polarised): 75 min on 32 vCPUs (AMD EPYC).", "Together these used 211 vCPU-hours."]}}